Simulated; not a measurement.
{"formula": "LaCu2Sb2O4S2", "space_group": "I4/mmm", "property": "Bader charges", "method": {"name": "r²SCAN+rVV10, with Bader's analysis of the density", "program": "our DFT code", "known_error": "In our tests on over 100 crystals, our DFT code's and VASP's mean charges of an element differed by 0.01 e in the median, and by about 0.3 e at most, in perchlorates, where our DFT code's match a calculation with all the electrons."}, "notes": ["A Bader charge is not an oxidation state: in a salt it's usually smaller, and in an alloy it also counts how the atoms share the space.", "Our own script averages the atoms' charges, and gives any maximum of the density on a bond between two like atoms of a non-metal or metalloid to those atoms.", "Electrons between the atoms, as in an electride, count as an atom's unless the density has a maximum there.", "The values leave out spin–orbit coupling."], "values": {"mean_charges_e": {"La": 2.15, "Cu": 0.56, "Sb": 1.91, "O": -1.33, "S": -0.88}, "mean_basin_volumes_Å3": {"La": 17.2, "Cu": 11.9, "Sb": 17.9, "O": 13.0, "S": 22.3}}, "structure": {"cell": {"a": 3.814, "c": 23.829}, "sites": [["La", "2a", 0, 0, 0], ["Cu", "4d", 0, 0.5, 0.25], ["Sb", "4e", 0, 0, 0.3916], ["O", "8g", 0, 0.5, 0.0656], ["S", "4e", 0, 0, 0.1933]], "relaxed_in": "r²SCAN+rVV10", "starting_structure": "a calculated one from the Alexandria database"}, "ground_state": {"method": "r²SCAN+rVV10", "program": "our DFT code", "energy_above_hull_meV_per_atom": 68, "magnetic_order": "none"}, "run_times": {"this_property": ["Our DFT code, r²SCAN+rVV10 single point with Bader charges (11 atoms, 675 k-points): 21 s on 16 vCPUs (Intel Xeon)."]}}